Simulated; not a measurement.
{"formula": "C13H13BrO3S", "space_group": "P-1", "property": "effective masses", "method": {"name": "r²SCAN+rVV10 without spin–orbit coupling or phonons, as the bare bands' conductivity masses, averaged over each edge's carriers at 300 K", "program": "The DFT code and BoltzTraP2 26.3.1"}, "notes": ["A carrier's mass is the harmonic mean over directions.", "The distance to the next band is the least at one k-point, among the states within 0.1 eV of the edge.", "Coordinates of k are in the reciprocal axes of the conventional cell.", "The remaining notes are on the crystal's structure and ground state.", "In a crystal of molecules, the gap in r²SCAN+rVV10 was typically 35 to 45% narrower than by G₀W₀ in our tests."], "values": {"electron_mass_mₑ": 6.1, "electron_masses_by_direction_mₑ": {"at 12° from the normal to the ac plane": 2.8, "at 21° from [1−1−1]": 9.7, "at 5° from [101]": 32}, "electron_density_of_states_mass_mₑ": 5.8, "effective_density_of_conduction_states_at_300_K_per_cm3": 3.5e+20, "conduction_bottom_at": "zone-boundary point k = (0, 0.5, 0)", "distance_to_the_next_conduction_band_eV": 0.01, "hole_mass_mₑ": 7.0, "hole_masses_by_direction_mₑ": {"at 18° from a": 4.4, "at 16° from [110]": 8.3, "at 16° from the normal to the ab plane": 12}, "hole_density_of_states_mass_mₑ": 6.8, "effective_density_of_valence_states_at_300_K_per_cm3": 4.5e+20, "valence_top_at": "near k = (−0.42, 0.63, 0.12)", "distance_to_the_next_valence_band_eV": 0.0}, "structure": {"cell": {"a": 7.313, "b": 9.872, "c": 9.888, "alpha": 98.41, "beta": 101.9, "gamma": 109.57}, "sites": [["C", "2i", 0.0591, 0.155, 0.1399], ["C", "2i", 0.0807, 0.6163, 0.8264], ["C", "2i", 0.086, 0.6228, 0.1846], ["C", "2i", 0.0968, 0.4738, 0.8126], ["C", "2i", 0.1147, 0.4073, 0.1619], ["C", "2i", 0.1132, 0.2511, 0.5394], ["C", "2i", 0.1356, 0.8695, 0.8471], ["C", "2i", 0.1586, 0.7829, 0.1927], ["C", "2i", 0.1889, 0.2964, 0.1438], ["C", "2i", 0.2108, 0.7586, 0.8307], ["C", "2i", 0.2953, 0.3896, 0.6211], ["C", "2i", 0.3033, 0.521, 0.5561], ["C", "2i", 0.3115, 0.8768, 0.3303], ["H", "2i", 0.0267, 0.7298, 0.4655], ["H", "2i", 0.0292, 0.8166, 0.178], ["H", "2i", 0.1101, 0.0642, 0.1279], ["H", "2i", 0.1078, 0.1575, 0.5873], ["H", "2i", 0.1206, 0.2219, 0.4302], ["H", "2i", 0.1748, 0.5519, 0.563], ["H", "2i", 0.2286, 0.8096, 0.1069], ["H", "2i", 0.2958, 0.4923, 0.4436], ["H", "2i", 0.3396, 0.3189, 0.1322], ["H", "2i", 0.3626, 0.7808, 0.8217], ["H", "2i", 0.4331, 0.3675, 0.6253], ["H", "2i", 0.4415, 0.6175, 0.6085], ["H", "2i", 0.4515, 0.0775, 0.4369], ["O", "2i", 0.2167, 0.5536, 0.1691], ["O", "2i", 0.348, 0.0179, 0.3431], ["O", "2i", 0.392, 0.8248, 0.4195], ["S", "2i", 0.3115, 0.4336, 0.8122], ["Br", "2i", 0.3009, 0.0668, 0.8515]], "relaxed_in": "r²SCAN+rVV10", "starting_structure": "a measured one from the Crystallography Open Database"}, "ground_state": {"method": "r²SCAN+rVV10", "program": "dft", "energy_above_hull_meV_per_atom": 183, "magnetic_order": "none"}, "notes_on_the_results": {"on_the_method": {"known_error": "We have no test on crystals of molecules or on bands as narrow as its electrons' and holes', whose masses depend strongly on the functional, and whose real carriers often hop as small polarons."}}, "run_times": {"this_property": ["r²SCAN+rVV10 single point with band energies, 6 runs (62 atoms, 18 k-points): from 14 s (bands at 50 k-points) to 1.7 min (bands at 291 k-points) on 16 vCPUs, summing to 5.2 min.", "BoltzTraP2, band interpolation and Boltzmann transport (62 atoms, 7 bands, 308 irreducible k-points): 4 s on 4 vCPUs (AMD EPYC).", "Together these used 84 vCPU-minutes."]}}